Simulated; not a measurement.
{"material": "amorphous SiO₂/largely crystalline HfO₂ with an oxide layer of 50% C and 50% Sr", "family": "dipole layers between amorphous silica and largely crystalline hafnia", "design": {"dopant": "C", "codopant": "Sr", "share": 50}, "added_cations_1e14_per_cm2": {"C": 3.63, "Sr": 3.63}, "method": "Learned potentials made this structure. NEP89 quenched the two films, and PET-MAD relaxed them, and then, with every mass set to 25 u, melted the middle of the stack at 5000 K, held it at 3200 K for 4.5 ps, cooled it to 1400 K in 9 ps and then to 100 K, and relaxed it. r²SCAN at 500 eV (PAW, Γ point, dipole correction) then relaxed it for up to 12 steps, towards 0.12 eV/Å. Atoms tagged 0 stayed where the potentials put them, and those tagged 2 moved as one body. The undoped stacks' and crystalline oxides' values were calculated beforehand in the DFT code, with the same PAW files. A threshold shift is the vacuum step of a blank, which is the same stack with a layer of HfO₂, less this stack's. In trials with C alone, no chain of bonds joined the silica to the hafnia in 12 of 16 cells. The shift of such a cell is that of two separate faces with the oxide between them, and not of a bonded gate stack. About half of the carbon was free CO₂.", "check_against_measurements": "This method missed its check: for six elements, differences between mean shifts were 0.32 V off, where 0.25 was allowed and predicting no change gives 0.44. That supports a large change's direction, and not its size. The other quantities are unchecked. No measured shift was compared for C. Measured with Sr alone, in other stacks: the most negative of five caps of unknown dose (Kirsch et al., Applied Physics Letters, 2008), whose shifts were 0.25 to 0.6 V in size (Sivasubramani et al., VLSI Symposium 2007).", "limits": "There is no silicon channel, gate metal or fixed charge, and the layer was put at the interface by hand. The potentials have no explicit long-range electrostatics. PET-MAD's energies favour large dipoles more than r²SCAN's do, so it probably exaggerates differences between layers. The slab's free faces can set its gap. The melt's height is fixed by an assumed volume for each oxide, which the added thickness mostly repeats.", "note": "This is one small glass. Its step scatters from glass to glass by 0.6 to 1.2 V, depending on the layer, so only the mean of many is a prediction. A state's shares are as the DFT code divides it among the atoms, and another division would give other shares.", "zero_of_the_shifts": "The blank only adds HfO₂ to HfO₂, which should shift nothing, yet its vacuum step lies 0.26 ± 0.05 V from that of the stack with no layer, for an unknown cause. So the zero of these shifts is unsure by about that much, and those from the blank were mostly more negative than the measured ones.", "threshold_shift_of_all_cells_V": {"mean": -0.908, "standard_error": 0.102, "cells": 125, "mean_from_the_stack_with_no_layer": -0.639}, "r2SCAN": {"vacuum_step_hafnia_less_silica_eV": -0.806, "slab_gap_eV": 3.678, "highest_filled_state_shares": {"Si": 0.0, "O": 0.94, "Hf": 0.05, "C": 0.0, "Sr": 0.01}, "lowest_empty_state_shares": {"Si": 0.0, "O": 0.39, "Hf": 0.61, "C": 0.0, "Sr": 0.0}, "threshold_shift_V": -0.973, "largest_force_left_eV_per_angstrom": 0.066, "dopants": {"C": {"effective_coordination_number": 2.69, "oxygen_bond_angstrom": 1.253, "share_of_its_oxygens_on_Si": 0.0, "share_of_its_oxygens_on_Hf": 0.45}, "Sr": {"effective_coordination_number": 5.25, "oxygen_bond_angstrom": 2.525, "share_of_its_oxygens_on_Si": 0.24, "share_of_its_oxygens_on_Hf": 0.47}}, "Si_O_Si_bridges": 46, "oxygens_on_one_Si": 3, "O_O_bonds": 0}, "structure_from_the_learned_potentials": {"cell_angstrom": [10.5, 10.5, 30.0], "elements": "Si O O Si O O O O O O O O O O Si O O O O Si O Si O Si O O O Si O O Si O Si Si O O O O O Si O O Si Si Si Si Si O O O O O O Si Si O O O Si Si Si Si O O O O O O Si Si O O O O O Hf O O Hf Hf O O O Hf Hf O Hf O Hf O O Hf O O O O O O O O O O Hf Hf O Hf O Hf Hf Hf O O Hf O O O O O O O O Hf O O O O O O Hf O O Hf O Hf Hf O Hf O Hf Hf Hf O O O C Sr O Sr O O C Sr C O O Sr O O O C O O O O", "tags": "01100000110010110111111101010010011001101110101111100110110000110000011012222112121222122211122222122121112111112111221112112121122211112221212211111111111111111111", "positions_angstrom": [[5.218, 5.362, 8.114], [1.166, 6.199, 11.86], [8.019, 3.732, 9.517], [4.324, 3.213, 6.226], [1.137, 1.319, 6.041], [6.629, 0.207, 6.244], [0.399, 10.289, 8.196], [4.559, 6.758, 7.555], [1.67, 5.392, 9.351], [4.007, 1.978, 12.252], [2.836, 3.386, 5.584], [2.194, 7.564, 6.771], [0.854, 8.001, 9.957], [7.838, 1.337, 8.361], [1.535, 3.739, 9.283], [9.691, 5.886, 10.132], [4.456, 1.588, 6.354], [9.164, 9.4, 9.944], [6.13, 7.16, 11.907], [1.011, 0.387, 13.146], [5.387, 5.615, 9.709], [4.48, 9.755, 9.474], [3.655, 0.173, 10.496], [5.743, 2.802, 12.0], [0.028, 6.51, 5.623], [10.262, 10.336, 12.206], [10.154, 7.907, 7.776], [0.745, 6.409, 10.313], [5.563, 3.87, 5.349], [4.366, 4.037, 7.648], [2.5, 2.885, 12.085], [4.326, 9.26, 6.403], [7.028, 4.199, 6.051], [9.353, 4.605, 9.177], [0.26, 6.2, 18.924], [3.38, 8.829, 8.767], [7.637, 2.713, 6.26], [5.689, 8.959, 10.181], [6.912, 2.659, 17.522], [1.472, 2.885, 6.32], [3.729, 6.309, 11.728], [7.645, 9.469, 11.993], [6.191, 8.792, 11.71], [0.607, 7.782, 6.453], [2.511, 5.904, 12.763], [0.201, 0.11, 6.574], [8.914, 10.274, 11.293], [5.515, 4.412, 11.976], [1.339, 1.932, 12.641], [6.449, 2.212, 13.238], [5.068, 9.746, 12.546], [1.792, 2.91, 7.912], [9.182, 0.542, 6.263], [5.226, 5.884, 11.313], [7.657, 2.143, 9.776], [9.522, 5.233, 7.672], [6.173, 2.26, 10.509], [2.425, 3.121, 10.489], [10.381, 8.952, 9.008], [7.81, 1.194, 6.759], [5.103, 0.162, 6.796], [3.623, 8.076, 7.342], [10.463, 3.468, 9.532], [8.538, 1.293, 10.851], [5.194, 0.178, 8.403], [0.514, 9.245, 5.739], [6.644, 5.122, 7.346], [0.252, 3.848, 5.847], [9.777, 5.136, 6.085], [3.86, 0.241, 12.071], [0.836, 0.072, 14.66], [8.309, 4.967, 5.364], [10.43, 1.517, 19.844], [5.415, 8.456, 22.826], [5.416, 5.737, 22.642], [1.918, 6.992, 24.223], [1.917, 5.738, 22.642], [3.633, 2.342, 17.361], [9.125, 5.746, 20.468], [5.413, 1.736, 24.215], [7.171, 9.719, 20.956], [3.663, 0.443, 24.58], [6.568, 7.877, 16.827], [7.164, 9.574, 23.112], [0.165, 4.329, 23.129], [1.912, 3.212, 22.833], [3.761, 8.671, 18.84], [7.161, 2.884, 24.649], [8.912, 1.736, 24.217], [8.914, 3.215, 22.836], [5.653, 7.596, 19.472], [3.664, 3.444, 19.098], [5.101, 2.322, 19.921], [7.164, 8.138, 24.645], [1.908, 0.488, 22.628], [8.919, 5.743, 22.648], [8.911, 0.49, 22.628], [1.917, 8.458, 22.825], [7.513, 9.836, 16.612], [0.162, 2.883, 24.651], [5.413, 0.486, 22.627], [2.222, 2.276, 19.911], [3.664, 4.326, 23.122], [1.809, 0.37, 20.431], [0.28, 4.395, 20.993], [5.204, 5.96, 20.495], [3.666, 8.14, 24.644], [1.735, 5.928, 20.478], [6.962, 3.376, 19.214], [0.386, 3.332, 19.132], [3.357, 7.076, 20.178], [8.405, 7.332, 19.485], [5.415, 6.99, 24.224], [0.146, 2.565, 17.253], [0.182, 7.092, 21.094], [3.093, 0.288, 18.079], [7.161, 0.442, 24.584], [3.668, 5.695, 24.596], [8.918, 9.811, 18.896], [7.435, 1.778, 20.41], [10.253, 4.306, 15.905], [3.666, 9.575, 23.108], [7.118, 4.983, 20.907], [3.61, 4.618, 20.974], [7.166, 5.695, 24.602], [1.781, 9.142, 19.36], [8.916, 8.461, 22.834], [0.096, 9.809, 21.048], [8.898, 0.445, 20.549], [5.415, 3.211, 22.83], [0.173, 5.696, 24.605], [1.911, 1.736, 24.216], [8.949, 4.089, 19.183], [5.589, 0.528, 20.509], [7.148, 8.704, 18.652], [0.099, 8.344, 17.286], [0.166, 9.577, 23.11], [0.16, 0.442, 24.585], [8.918, 6.993, 24.23], [10.407, 8.248, 19.192], [7.164, 4.329, 23.127], [3.725, 10.118, 20.894], [3.662, 2.884, 24.645], [0.17, 8.139, 24.644], [3.654, 1.048, 17.194], [1.187, 6.323, 16.518], [2.03, 4.588, 18.753], [10.038, 0.088, 16.599], [6.098, 9.128, 15.018], [3.318, 7.869, 17.195], [9.986, 3.118, 16.184], [3.523, 8.821, 15.015], [9.32, 6.495, 13.806], [9.186, 2.34, 15.592], [2.534, 6.65, 14.154], [6.638, 1.558, 15.507], [2.621, 4.243, 12.91], [5.543, 10.004, 18.783], [2.538, 10.215, 12.818], [6.713, 8.934, 16.08], [9.955, 7.13, 14.549], [8.675, 5.892, 13.065], [4.205, 0.565, 16.162], [5.314, 4.73, 18.922]]}, "structure_after_r2SCAN": {"cell_angstrom": [10.5, 10.5, 30.0], "elements": "Si O O Si O O O O O O O O O O Si O O O O Si O Si O Si O O O Si O O Si O Si Si O O O O O Si O O Si Si Si Si Si O O O O O O Si Si O O O Si Si Si Si O O O O O O Si Si O O O O O Hf O O Hf Hf O O O Hf Hf O Hf O Hf O O Hf O O O O O O O O O O Hf Hf O Hf O Hf Hf Hf O O Hf O O O O O O O O Hf O O O O O O Hf O O Hf O Hf Hf O Hf O Hf Hf Hf O O O C Sr O Sr O O C Sr C O O Sr O O O C O O O O", "tags": "01100000110010110111111101010010011001101110101111100110110000110000011012222112121222122211122222122121112111112111221112112121122211112221212211111111111111111111", "positions_angstrom": [[5.218, 5.362, 8.114], [1.129, 6.125, 11.812], [8.002, 3.727, 9.511], [4.324, 3.213, 6.226], [1.137, 1.319, 6.041], [6.629, 0.207, 6.244], [0.399, 10.289, 8.196], [4.559, 6.758, 7.555], [1.639, 5.394, 9.308], [3.972, 1.954, 12.228], [2.836, 3.386, 5.584], [2.194, 7.564, 6.771], [0.845, 7.999, 9.958], [7.838, 1.337, 8.361], [1.516, 3.742, 9.274], [9.658, 5.893, 10.113], [4.456, 1.588, 6.354], [9.139, 9.391, 9.912], [6.104, 7.128, 11.903], [0.99, 0.326, 13.102], [5.38, 5.602, 9.706], [4.487, 9.748, 9.472], [3.663, 0.178, 10.477], [5.707, 2.774, 11.952], [0.028, 6.51, 5.623], [10.241, 10.305, 12.154], [10.154, 7.907, 7.776], [0.716, 6.4, 10.282], [5.563, 3.87, 5.349], [4.366, 4.037, 7.648], [2.471, 2.838, 12.061], [4.326, 9.26, 6.403], [7.028, 4.199, 6.051], [9.332, 4.601, 9.174], [0.133, 5.902, 18.696], [3.38, 8.829, 8.767], [7.637, 2.713, 6.26], [5.679, 8.936, 10.183], [6.877, 2.301, 17.34], [1.472, 2.885, 6.32], [3.694, 6.268, 11.708], [7.629, 9.442, 11.973], [6.172, 8.766, 11.721], [0.607, 7.782, 6.453], [2.463, 5.833, 12.714], [0.201, 0.11, 6.574], [8.882, 10.256, 11.268], [5.477, 4.38, 11.963], [1.317, 1.874, 12.602], [6.424, 2.122, 13.144], [5.046, 9.735, 12.523], [1.792, 2.91, 7.912], [9.182, 0.542, 6.263], [5.201, 5.856, 11.31], [7.63, 2.14, 9.769], [9.522, 5.233, 7.672], [6.127, 2.263, 10.446], [2.406, 3.115, 10.472], [10.381, 8.952, 9.008], [7.81, 1.194, 6.759], [5.103, 0.162, 6.796], [3.623, 8.076, 7.342], [10.446, 3.468, 9.524], [8.491, 1.275, 10.844], [5.194, 0.178, 8.403], [0.514, 9.245, 5.739], [6.644, 5.122, 7.346], [0.252, 3.848, 5.847], [9.777, 5.136, 6.085], [3.837, 0.22, 12.055], [0.827, -0.03, 14.607], [8.309, 4.967, 5.364], [10.31, 1.191, 19.503], [5.297, 8.183, 22.591], [5.298, 5.464, 22.407], [1.8, 6.718, 23.988], [1.799, 5.464, 22.407], [3.575, 2.071, 17.109], [9.006, 5.465, 20.237], [5.295, 1.463, 23.98], [7.066, 9.442, 20.719], [3.545, 0.17, 24.345], [6.473, 7.544, 16.593], [7.046, 9.3, 22.877], [0.047, 4.055, 22.894], [1.794, 2.938, 22.598], [3.65, 8.401, 18.641], [7.044, 2.61, 24.414], [8.794, 1.463, 23.983], [8.797, 2.941, 22.602], [5.538, 7.307, 19.249], [3.551, 3.155, 18.854], [4.981, 2.039, 19.691], [7.046, 7.864, 24.411], [1.79, 0.214, 22.394], [8.801, 5.469, 22.413], [8.794, 0.216, 22.394], [1.799, 8.185, 22.59], [7.462, 9.484, 16.388], [0.044, 2.609, 24.416], [5.295, 0.212, 22.393], [2.098, 1.987, 19.658], [3.547, 4.053, 22.887], [1.674, 0.095, 20.214], [0.17, 4.105, 20.757], [5.087, 5.668, 20.257], [3.548, 7.866, 24.409], [1.632, 5.636, 20.251], [6.848, 3.09, 18.998], [0.27, 3.055, 18.899], [3.236, 6.807, 19.969], [8.292, 7.039, 19.248], [5.298, 6.716, 23.99], [0.043, 2.406, 16.989], [0.076, 6.817, 20.847], [3.044, -0.004, 17.744], [7.044, 0.168, 24.35], [3.55, 5.421, 24.362], [8.796, 9.518, 18.68], [7.312, 1.501, 20.211], [10.148, 4.044, 15.527], [3.548, 9.301, 22.873], [6.994, 4.707, 20.678], [3.492, 4.332, 20.731], [7.048, 5.421, 24.367], [1.657, 8.912, 19.1], [8.798, 8.187, 22.599], [-0.027, 9.541, 20.82], [8.78, 0.172, 20.316], [5.297, 2.937, 22.595], [0.055, 5.422, 24.37], [1.794, 1.463, 23.981], [8.83, 3.798, 18.986], [5.479, 0.25, 20.279], [7.036, 8.408, 18.424], [-0.022, 8.058, 17.054], [0.049, 9.303, 22.875], [0.042, 0.168, 24.35], [8.8, 6.72, 23.995], [10.288, 7.963, 18.958], [7.046, 4.055, 22.892], [3.604, 9.85, 20.645], [3.545, 2.61, 24.411], [0.052, 7.866, 24.409], [3.621, 0.784, 16.905], [1.089, 6.058, 16.307], [1.924, 4.31, 18.52], [9.975, -0.125, 16.502], [6.114, 8.768, 14.74], [3.223, 7.571, 17.015], [9.893, 2.875, 15.881], [3.5, 8.621, 14.9], [9.054, 5.734, 13.672], [9.114, 2.046, 15.328], [2.438, 6.56, 14.107], [6.63, 1.243, 15.313], [2.588, 4.189, 12.891], [5.444, 9.718, 18.556], [2.508, 10.158, 12.748], [6.679, 8.58, 15.835], [9.606, 6.543, 14.306], [8.487, 4.972, 13.013], [4.22, 0.346, 15.874], [5.201, 4.44, 18.68]]}, "run_times": ["melt and quench of 2 cells with the learned potential PET-MAD, 64 runs (164 atoms): 3,120 to 6,365 s each on 4 vCPUs (AMD EPYC, Intel Xeon).", "r²SCAN relaxation, 126 runs (164 atoms): 110 to 1,113 s each on 16 vCPUs (AMD EPYC, Intel Xeon).", "HSE06 single point, 4 runs (164 atoms): 417 to 576 s each on 16 vCPUs (AMD EPYC)."]}